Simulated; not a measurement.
{"formula": "Pd8GaAl2", "space_group": "C2/m", "property": "optical response and colour of a metal", "method": {"name": "r²SCAN", "program": "dft", "known_error": "In our tests on 21 metals, its reflectance near 633 nm missed the measured one by 4 percentage points in the median, but by 19 to 28 in copper, TiN and AuAl₂, and in an earlier test by 38 in VN."}, "notes": ["The spectrum is that of independent particles, without local fields or spin–orbit coupling. The free electrons' damping isn't calculated, but taken as 0.1 eV. The transitions between bands are smeared by 0.1 eV, and their lifetimes, which would smooth peaks and dips, are left out.", "A reflectance is a flat surface's at normal incidence, and the colour is that of its mirror reflection in daylight. They and ε are means over polarisations. The film is free-standing and has that mean ε, and the sunlight is AM1.5G. The sphere is far smaller than the wavelength, and a value for a range is a mean over photon energy.", "The lowest plasmon is taken as the first energy at which ε₁ rises through zero with an ε₂ under 2, or under 5 if that zero is sharp."], "values": {"unscreened_plasma_energy_of_free_electrons_eV": 5.2, "least_unscreened_plasma_energy_over_polarisations_eV": 4.92, "polarisation_of_plasmon_and_onset": "in the direction in which the crystal conducts best", "lowest_plasmon_eV": null, "interband_onset_eV": null, "reflectance_percent": {"450 nm": 53, "550 nm": 58, "633 nm": 60, "650 nm": 60}, "permittivity_at_633_nm": {"ε1": -6.5, "ε2": 17}, "interband_ε2": {"0.5 eV": 81, "0.75 eV": 40, "1 eV": 26, "1.25 eV": 23, "1.5 eV": 20, "2 eV": 16, "3 eV": 9.9, "5 eV": 5.5}, "plasmonic_quality_−ε1/ε2_at_633_nm": 0.39, "colour_CIELAB": {"L*": 81, "a*": 0, "b*": 4, "C*": 4}, "sunlight_absorbed_by_an_opaque_piece_percent": 35, "daylight_through_a_10_nm_film_percent": 28, "width_of_hyperbolic_range_eV": 0.0, "absorption_of_a_small_sphere_in_water_um2_per_um3": {"400 to 700 nm": 21, "700 to 1350 nm": 5.4}, "mean_interband_ε2_from_800_to_2500_nm": 33}, "structure": {"cell": {"a": 13.607, "b": 4.095, "c": 6.057, "beta": 107.49}, "sites": [["Pd", "4i", 0.1019, 0, 0.4641], ["Pd", "4i", 0.1727, 0, 0.9361], ["Pd", "4i", 0.3351, 0, 0.7658], ["Pd", "4i", 0.4642, 0, 0.2532], ["Ga", "2a", 0, 0, 0], ["Al", "4i", 0.2904, 0, 0.336]], "relaxed_in": "r²SCAN", "starting_structure": "a calculated one from the Alexandria database"}, "ground_state": {"method": "r²SCAN", "program": "dft", "energy_above_hull_meV_per_atom": 33, "magnetic_order": "none"}, "notes_on_the_results": {"notes": ["The free electrons' plasma energy is 5.20 eV (5.7 at 14° from c, 4.9 along b and 4.9 at 32° from a). The plasmon is given for light polarised in the direction in which the crystal conducts best. That polarisation's ε₁ first rises through zero at 5.06 eV, but with an ε₂ of 5.1 that is too damped to count as a plasmon. That polarisation has no plasmon up to 24 eV.", "For light polarised in the direction in which the crystal conducts best, the ε₂ of the transitions between bands is already over 1 at 0.3 eV, the lowest energy that is looked at, so no onset is given.", "At 633 nm, depending on the polarisation, the reflectance runs from 58 to 63%, a contrast of 5 points.", "The absorption of a small sphere of it in water has no strong, clear peak between 0.5 and 5 eV, but rises to 72 μm² per μm³ by 5 eV. The sphere's plasmon needs ε₁ near −3.5 and a small ε₂.", "From 5.02 eV to 6.71 eV, ε₁ is negative for one polarisation and positive for another. But to count as hyperbolic it has to be larger in size than ε₂ in both, and no such range is 0.05 eV wide. Within that stretch it comes nearest at 5.76 eV, where ε is −0.75 + 5.0i at 49° from a and 0.35 + 4.9i at 32° from c."]}, "run_times": {"this_property": ["r²SCAN single point with independent-particle optics (11 atoms, 432 k-points, 174 bands, k·p interpolation between the k-points): 1.9 min on 16 vCPUs (AMD EPYC)."]}}